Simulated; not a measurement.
{"formula": "Sb2O3", "space_group": "Fd-3m", "property": "relaxed structure and ground state", "method": {"name": "r²SCAN", "program": "VASP 6.6.1", "in_general": "The crystal is relaxed with density functional theory in VASP, a plane-wave PAW code, using r²SCAN, a meta-GGA functional, with spin. DFT starts from a learned potential's guess (PET-MAD or PET-OMat) where that lies near the starting structure, and from the starting structure too where the guess goes far. A few collinear magnetic orders are tried wherever a moment survives, and the relaxation keeps the starting symmetry unless such an order lowers it. All this is at 0 K, for perfectly ordered crystals, without zero-point energy, spin–orbit coupling, a Hubbard U or long-range dispersion forces. VASP gives the energies, forces and stresses, and our own optimiser moves the atoms and the cell, with the stress corrected for the finite cutoff."}, "structure": {"origin_choice": 2, "cell": {"a": 11.303}, "sites": [["Sb", "32e", 0.2386, 0.2386, 0.2386], ["O", "48f", 0.3096, 0.125, 0.125]], "relaxed_in": "r²SCAN", "starting_structure": "a measured one from the Crystallography Open Database", "before_relaxation": {"space_group": "Fd-3m", "origin_choice": 2, "cell": {"a": 11.152}, "sites": [["Sb", "32e", 0.2397, 0.2397, 0.2397], ["O", "48f", 0.3113, 0.125, 0.125]]}}, "values": {"volume_Å3_per_atom": 18.05, "density_g_per_cm3": 5.36, "formation_energy_eV_per_atom": -1.4, "cohesive_energy_eV_per_atom": 4.1, "band_gap_eV": 3.66, "least_direct_gap_eV": 3.85, "magnetic_order": "none"}, "measured": ["Measured at an unlisted temperature: a = 11.152 Å (Svensson, Acta Crystallographica B, 1975; COD 9007609). The relaxed volume is 4.1% larger. In the measured cell, the relaxed fractional coordinates put every atom within 0.03 Å of its measured place."], "notes_on_the_results": {"notes": ["Relaxed Sb₂O₃: space group Fd-3m, 20 atoms in the primitive cell, 18.05 Å³ per atom, 5.36 g/cm³", "Neighbours: Sb has 3 O at 1.98 Å [SbO₃ trigonal pyramid]. O has 2 Sb at 1.98 Å (132° apart). The shortest Sb–Sb distance is 3.63 Å.", "The strongest bonds, judged by their lengths, form separate Sb₄O₆ groups, and the shortest contact between those is Sb–O at 2.97 Å.", "Formation energy: −1.400 eV per atom, from rhombohedral Sb (space group R-3m) and O₂ molecules.", "Cohesive energy: 4.10 eV per atom, from free atoms. The elements' own are Sb 2.53, O 2.81.", "Magnetism: no moments survive from a start with parallel spins.", "Band gap (r²SCAN): 3.66 eV, indirect, from a point near k = (0.67, 0.67, 0) to Γ. The least direct gap is 3.85 eV, at a point near k = (0.22, 0, 0). Here k is in the reciprocal axes of the conventional cell."]}, "run_times": {"this_calculation": ["VASP, r²SCAN single point (20 atoms, 16 k-points, spin-polarised, light settings): 5.8 min on 4 vCPUs (AMD EPYC).", "The learned potential PET-OMat, finite-difference Hessian to precondition DFT's relaxation, 2 runs (20 atoms): 10 to 18 s each on 4 vCPUs (Intel Xeon).", "VASP, r²SCAN relaxation (20 atoms, 16 k-points, 4 steps): 9.5 min on 4 vCPUs (AMD EPYC).", "VASP, r²SCAN relaxation (20 atoms, 4×4×4 k-mesh, 3 steps): 8.7 min on 16 vCPUs (AMD EPYC).", "VASP, r²SCAN single point with band energies, 2 runs (20 atoms, 3×3×3 k-mesh): 14 min (bands at 19 k-points) and 22 min (bands at 39 k-points) on 4 vCPUs (AMD EPYC).", "Together these used 5.8 vCPU-hours."]}}